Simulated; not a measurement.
{"formula": "Y8C3S", "space_group": "R-3m", "property": "magnetic ground state among collinear orders", "method": {"name": "r²SCAN+rVV10", "program": "dft", "known_error": "On metals with no moment on V to Ni or in an f shell in our tests, it told rightly whether a magnet has a net moment or is an antiferromagnet in 4 of 7, gave moments to 7 of 18 that have no magnetic order, and made weak magnets' moments several times too large. Its competing phases and elements may have used any of our builds. Put on one zero, their energies agreed within 0.13 meV per atom in nine of ten, but about one magnetic run in fifty ended in another state."}, "notes": ["The moments are spins alone, and a site's is that within a sphere whose radius is about 0.4 of its atom's shortest bond.", "A label such as Y1 counts that element's sites, in the structure's order."], "caution": "Some of these results are doubtful; see the notes after them.", "values": {"magnetic_order": "ferromagnetic", "kind_of_order_is_decided_in_this_method": false, "net_moment_μB_per_formula_unit": 2.15, "magnetisation_T": 0.087, "site_moments_μB": {"Y1": 0.05, "Y2": 0.07}, "spin_polarisation_at_fermi_level_percent": -4, "list_of_orders": [{"order": "parallel spins", "energy_meV_per_magnetic_atom": 0}, {"order": "no moments", "energy_meV_per_magnetic_atom": 7.8}]}, "structure": {"cell": {"a": 7.353, "c": 18.322}, "sites": [["Y", "6c", 0, 0, 0.2398], ["Y", "18h", 0.1549, 0.8451, 0.0905], ["C", "9d", 0.5, 0, 0.5], ["S", "3b", 0, 0, 0.5]], "relaxed_in": "r²SCAN+rVV10", "starting_structure": "a calculated one from the Alexandria database"}, "ground_state": {"method": "r²SCAN+rVV10", "program": "dft", "energy_above_hull_meV_per_atom": 49}, "notes_on_the_results": {"notes": ["By their coarse meshes of k-points, the list's energies can be several meV off.", "The polarisation is averaged over about 0.1 eV, and is negative since it favours the minority spin.", "The magnetic order is undecided, since the lowest states are too close to rank with confidence. One of them has no moments, and the values are for another. The pairs that S bridges at over 140° are Y–S–Y at 5.33 Å (180°). DFT often gives a metal weak moments that the real one lacks, so this one's may not be real.", "No state is clearly lower than this one, of those found from seven collinear starts. The list's distances and energies, per Y, are from rougher runs with fewer k-points, on the structure relaxed from parallel spins. With the two compared states relaxed and with the full k-points, the best other state lies 2.5 meV per Y higher. Most of the moment lies outside the spheres of the atoms that count as magnetic, so these energies aren't couplings between those atoms' spins. One rougher run, whose opposed spins are slight within the atomic spheres, ended 0.7 meV per Y below parallel spins, and isn't counted among the other states."]}}